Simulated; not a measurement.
{"formula": "Ba2Pt3AgSb4", "space_group": "P-4m2", "property": "Bader charges", "method": {"name": "r²SCAN+rVV10, with Bader's analysis of the density", "program": "our DFT code", "known_error": "In our tests on over 100 crystals, our DFT code's and VASP's mean charges of an element differed by 0.01 e in the median, and by about 0.3 e at most, in perchlorates, where our DFT code's match a calculation with all the electrons."}, "notes": ["Sites are numbered by element in the order of the structure's list, and are given only where an element's atoms differ by 0.05 e or more.", "A Bader charge is not an oxidation state: in a salt it's usually smaller, and in an alloy it also counts how the atoms share the space.", "Our own script averages the atoms' charges, and gives any maximum of the density on a bond between two like atoms of a non-metal or metalloid to those atoms.", "Electrons between the atoms, as in an electride, count as an atom's unless the density has a maximum there.", "The values leave out spin–orbit coupling."], "structure": {"cell": {"a": 4.777, "c": 10.73}, "sites": [["Ba", "2g", 0, 0.5, 0.2457], ["Pt", "1a", 0, 0, 0], ["Pt", "2g", 0, 0.5, 0.6165], ["Ag", "1b", 0.5, 0.5, 0], ["Sb", "1c", 0.5, 0.5, 0.5], ["Sb", "1d", 0, 0, 0.5], ["Sb", "2g", 0, 0.5, 0.8674]], "relaxed_in": "r²SCAN+rVV10", "starting_structure": "a calculated one from the Alexandria database"}, "values": {"mean_charges_e": {"Ba": 1.3, "Pt": -1.04, "Ag": -0.16, "Sb": 0.17}, "charges_of_unlike_sites_e": {"Pt1": -0.91, "Pt2": -1.1, "Sb1": 0.36, "Sb2": 0.36, "Sb3": -0.02}, "mean_basin_volumes_Å3": {"Ba": 25.5, "Pt": 25.6, "Ag": 20.6, "Sb": 24.1}}, "ground_state": {"method": "r²SCAN+rVV10", "program": "our DFT code", "energy_above_hull_meV_per_atom": 16, "magnetic_order": "none"}, "run_times": {"this_property": ["Our DFT code, r²SCAN+rVV10 single point with Bader charges (10 atoms, 384 k-points): 66 s on 4 vCPUs (AMD EPYC)."]}}